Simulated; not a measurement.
{"material": "A free film of monoclinic (P2₁/c) ZrO2 with (001) faces, 6 layers of cations thick, at its crystal's own lattice, with 1 × (3 O replaced by 2 N) on each face of the cell", "series": ["A free film of monoclinic (P2₁/c) ZrO2 with (001) faces, 6 layers of cations thick, at its crystal's own lattice, with both faces ended alike. What changes is the ending.", "A free film of a compound in the phase monoclinic (P2₁/c) with (001) faces, 6 layers of cations thick, at its crystal's own lattice, with 1 × (3 O replaced by 2 N) on each face of the cell. What changes is the compound.", "A free film of ZrO2 with faces that come from the fluorite cube's {100}, 6 layers of cations thick, at its crystal's own lattice, with 1 × (3 O replaced by 2 N) on each face of the cell. What changes is the phase and its face."], "method": "Plane-wave PAW DFT in VASP 6.6.1, with static nuclei and a 600 eV cutoff, on a neutral periodic film of Zr12O18N4 with 14 Å of vacuum and a dipole correction. It was cut from the crystal's r²SCAN+rVV10 structure (indexed on a cell of 5.130, 5.234 and 5.291 Å at 90.0°, 99.1° and 90.0°), with a face of 5.130 × 5.234 Å at 90.0°. Energies are on a 2×2 k-mesh that is shifted off Γ. Levels are on a 2×2 one with Γ, which can miss a band's edge, and so are HSE06's energies, as differences from r²SCAN+rVV10's. One-shot HSE06 is HSE06's energy and levels on r²SCAN+rVV10's orbitals, without self-consistency. There is no vibrational energy, substrate or electrode. The learned potential PET-MAD, with an electrostatic term of ours, relaxed 670 arrangements of a face on 1 cut of the crystal, with the inside held, and then 41 whole films. It also relaxed 2 starts made from the forms that like films take at another thickness or strain, in a smaller cell or in a like compound. With steps from PET-MAD, r²SCAN+rVV10 relaxed 3 structures, and this is the lowest that keeps the phase. The others ended +0.11 and +0.70 eV from it. No larger cell was searched, and no other phase unless this film or a like one fell into it. Every atom was free, with no symmetry. The other functionals' values are single points on that structure and on its crystal's. By our own marks, a film keeps its phase if at most a twentieth of its middle layers' bonds break, as few are new, and as vectors they lie within 0.42 Å of the crystal's on average. A bond that moves by over 1.2 Å counts as broken.", "known_errors": ["We have no measured energy for this sort of ending.", "The crystals' ionisation energies in HSE06, one-shot or self-consistent, against 9 from photoemission on oxides and GaN: 7% off on average (our mark is 10%), and 3 are too large in size; the changes between them are 71% off (mark 50%), and 24 of 27 go the right way. This missed our marks.", "A search with twice the effort, from another seed, found a lower form, by over 0.02 J/m², in 3 of 34 films with an ending or moved ions that keep their phase. The largest gain was 0.09 J/m², or 8% of their mean surface energy.", "The records give the forms so found, but a film with no such start may have missed as much.", "In PBEsol, Quantum ESPRESSO's energies for each area differ from VASP's by 1.1% on average, in 82 of our bare films.", "On average over the 319 of our bare ZrO2 films that had both, one-shot HSE06 differs from self-consistent HSE06 by 0.2% in the energy for each area, +0.05 eV (+0.6%) in the ionisation energy and +0.12 eV (+2.4%) in the gap."], "thickness_at_the_crystal's_density_nm": 1.57, "r²SCAN+rVV10_phase": "Of the 42 bonds that its middle has as cut, it has broken 0, and it has made 0 new. As vectors they lie 0.19 Å from the crystal's. The coordination there is 6.8. So it keeps its phase.", "energies": {"about": "The film's energy over that of its crystal and the gases, for the area of its two faces, so it's their mean. The cell takes up 4 NH3 and gives off 6 H2O, as free molecules at 0 K.", "surface_energy_J_per_m2": {"r²SCAN+rVV10": 5.082, "r²SCAN": 4.798, "PBEsol": 4.452, "LDA": 4.975, "one-shot HSE06": 4.44, "HSE06": 4.445, "spread_as_percent_of_the_main_value": 13}, "the_compound's_usual_phase": "monoclinic (P2₁/c)", "the_film's_energy_over_that_phase's_crystal_and_the_gases_meV_per_cation": {"r²SCAN+rVV10": 1419.3, "r²SCAN": 1340.0, "PBEsol": 1243.5, "LDA": 1389.4, "one-shot HSE06": 1240.1, "HSE06": 1241.3}, "coverage": "3.72 × (3 O replaced by 2 N) per nm²", "energy_of_the_change_from_the_bare_film_eV": {"for": "each (3 O replaced by 2 N)", "r²SCAN+rVV10": 5.457, "r²SCAN": 5.393, "PBEsol": 4.869, "LDA": 5.254, "one-shot HSE06": 4.968, "HSE06": 4.975, "methods_agree_on_the_sign": "yes"}}, "r²SCAN+rVV10_stress": {"about": "The film's stress beyond its crystal's, as the mean of its two faces. It's positive where a face would shrink, and x is along the cell's first axis.", "surface_stress_N_per_m": {"xx": -0.24, "yy": 4.9, "xy": -4.27}}, "levels_eV": {"the_top's_vacuum_over_the_bottom's": {"r²SCAN+rVV10": 0.0, "r²SCAN": 0.0, "PBEsol": 0.0, "LDA": 0.0, "HSE06": 0.0}, "about_the_edges": "Against the vacuum beside each face. The film's own edges are its last filled and first empty levels, wherever in the film they lie. The crystal's edges are those of the bulk, placed by the mean potential at the middle layers' cations, so they leave out surface states and confinement.", "the_film's_own_edges": {"r²SCAN+rVV10": {"top": {"ionisation_energy": 6.71, "electron_affinity": 3.47}, "bottom": {"ionisation_energy": 6.72, "electron_affinity": 3.47}, "gap": 3.24}, "one-shot HSE06": {"top": {"ionisation_energy": 7.31, "electron_affinity": 3.0}, "bottom": {"ionisation_energy": 7.32, "electron_affinity": 3.01}, "gap": 4.31}, "HSE06": {"top": {"ionisation_energy": 7.31, "electron_affinity": 3.07}, "bottom": {"ionisation_energy": 7.31, "electron_affinity": 3.07}, "gap": 4.23}}, "the_crystal's_edges": {"r²SCAN+rVV10": {"top": {"ionisation_energy": 7.9, "electron_affinity": 3.76}, "bottom": {"ionisation_energy": 7.9, "electron_affinity": 3.76}, "gap": 4.14}, "one-shot HSE06": {"top": {"ionisation_energy": 8.63, "electron_affinity": 3.32}, "bottom": {"ionisation_energy": 8.63, "electron_affinity": 3.32}, "gap": 5.31}, "HSE06": {"top": {"ionisation_energy": 8.62, "electron_affinity": 3.4}, "bottom": {"ionisation_energy": 8.62, "electron_affinity": 3.4}, "gap": 5.22}}, "change_in_the_crystal's_ionisation_energy_from_the_bare_film_as_the_faces'_mean": {"r²SCAN+rVV10": 0.28, "one-shot HSE06": 0.28, "HSE06": 0.29, "methods_agree_on_the_sign": "yes"}, "a_triplet's_energy_over_this_state_in_r²SCAN+rVV10": "about 3.7. "}, "r²SCAN+rVV10_structure": {"about": "Coordinations are Hoppe's effective ones, with their weighted bond lengths. An anion's charge is Bader's, with its hydrogens'. A face's anions are those down to 1.2 Å under its outer layer of cations.", "space_group_within_0.05_A": "P-1", "its_cut_leaves_two_like_faces": true, "the_crystal": {"coordination": 6.7, "bond_A": 2.143, "bader_charge_e": 2.67, "anions": ["4 O on 3 cations at 2.10 Å, -1.31 e", "4 O on 4 cations at 2.21 Å, -1.36 e"]}, "layers_of_cations_from_the_top": {"coordination": [4.9, 5.9, 6.8, 6.8, 5.9, 4.9], "bond_A": [2.102, 2.14, 2.15, 2.15, 2.14, 2.102], "bader_charge_e": [2.48, 2.58, 2.68, 2.68, 2.58, 2.48]}, "spacings_between_them_A": [2.434, 2.619, 2.641, 2.619, 2.434], "their_changes_from_the_crystal's_percent": [-6.8, 0.3, 1.1, 0.3, -6.8], "each_face's_anions_and_any_foreign_ones_inside": {"top": ["2 N on 4 cations at 2.21 Å, -1.73 e", "2 O on 2 cations at 2.04 Å, -1.30 e"], "bottom": ["2 N on 4 cations at 2.21 Å, -1.73 e", "2 O on 2 cations at 2.04 Å, -1.30 e"]}, "cell_A": [[5.13, 0.0, 0.0], [0.0, 5.234, 0.0], [0.0, 0.0, 29.0]], "fractional_positions": {"O": "0.4654 0.2836 0.7594; 0.9573 0.7821 0.7368; 0.4431 0.2779 0.6735; 0.9390 0.8086 0.6180; 0.5581 0.2517 0.5916; 0.4678 0.7502 0.5852; 0.0772 0.2153 0.5717; 0.0253 0.7018 0.5235; 0.6411 0.2448 0.5039; 0.5563 0.7556 0.4961; 0.1721 0.2985 0.4765; 0.1203 0.7850 0.4283; 0.7296 0.2502 0.4148; 0.6395 0.7487 0.4084; 0.2584 0.1917 0.3820; 0.7540 0.7225 0.3264; 0.2398 0.2183 0.2632; 0.7317 0.7168 0.2406", "Zr": "0.2287 0.5099 0.7204; 0.6910 0.0571 0.7192; 0.6996 0.5216 0.6409; 0.2590 0.0312 0.6308; 0.7746 0.9636 0.5528; 0.3369 0.4572 0.5382; 0.8605 0.5432 0.4618; 0.4228 0.0368 0.4472; 0.9385 0.9690 0.3691; 0.4980 0.4787 0.3592; 0.5060 0.9433 0.2808; 0.9686 0.4905 0.2796", "N": "0.4616 0.7765 0.6816; 0.9553 0.2889 0.6804; 0.2419 0.7115 0.3197; 0.7357 0.2239 0.3184"}}, "run_times": ["a crystal's r²SCAN+rVV10 relaxation in VASP, with steps from PET-MAD, 10 runs (12 to 24 atoms): 274 to 1,537 s each on 16 vCPUs (AMD EPYC, Intel Xeon).", "a search of the faces with the learned potential PET-MAD, 5 runs (34 to 36 atoms): 156 to 207 s each on 16 vCPUs (AMD EPYC, Intel Xeon).", "a film's r²SCAN+rVV10 relaxation in VASP, with steps from PET-MAD, 4 runs (34 to 36 atoms): 442 to 850 s each on 16 vCPUs (AMD EPYC).", "relaxations with the learned potential PET-MAD, 3 runs (34 to 36 atoms): 19 to 32 s each on 8 vCPUs (AMD EPYC, Intel Xeon).", "a film's single points in VASP, in r²SCAN+rVV10, r²SCAN, PBEsol and the LDA, with Bader's charges by critic2, 2 runs (34 to 36 atoms): 471 to 694 s each on 16 vCPUs (AMD EPYC).", "a film's r²SCAN+rVV10 single point in VASP, as a triplet (34 atoms): 1,329 s on 16 vCPUs (AMD EPYC).", "a film's one-shot HSE06 single point in VASP, after one in r²SCAN+rVV10, 2 runs (34 to 36 atoms): 276 to 351 s each on 16 vCPUs (AMD EPYC, Intel Xeon).", "a film's HSE06 single point in VASP, after one in r²SCAN+rVV10, 2 runs (34 to 36 atoms): 2,615 to 2,932 s each on 32 vCPUs (AMD EPYC).", "a crystal's single points in VASP, in r²SCAN+rVV10, r²SCAN, PBEsol and the LDA, with Bader's charges by critic2 (12 atoms): 157 s on 8 vCPUs (Intel Xeon).", "a crystal's one-shot HSE06 single point in VASP, after one in r²SCAN+rVV10, 2 runs (12 atoms): 108 to 197 s each on 8 vCPUs (AMD EPYC, Intel Xeon).", "a crystal's HSE06 single point in VASP, after one in r²SCAN+rVV10 (12 atoms): 645 s on 16 vCPUs (Intel Xeon).", "a crystal's single points in VASP, in r²SCAN+rVV10, r²SCAN, PBEsol and the LDA, with Bader's charges by critic2 (12 atoms): 179 s on 16 vCPUs (AMD EPYC).", "a crystal's HSE06 single point in VASP, after one in r²SCAN+rVV10 (12 atoms): 1,148 s on 32 vCPUs (AMD EPYC).", "a crystal's r²SCAN+rVV10 relaxation in VASP, with steps from PET-MAD, 2 runs (12 atoms): 330 to 446 s each on 8 vCPUs (Intel Xeon).", "a molecule's r²SCAN+rVV10 relaxation in VASP, and its single points in the other functionals, 2 runs (3 to 4 atoms): 344 to 457 s each on 16 vCPUs (AMD EPYC, Intel Xeon)."]}